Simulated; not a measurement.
{"formula": "Al2RhBr8", "space_group": "C2/m", "property": "refractive index and optical absorption", "method": {"name": "r²SCAN+rVV10 by independent particles, moved to HSE06's gap, without excitons, local fields, phonons or spin–orbit coupling", "program": "dft", "known_error": "We have no test on magnets, and in our tests on 54 other crystals with direct gaps over 1.2 eV, it missed the refractive index measured below the gap by 3% on average."}, "notes": ["In a magnet one shift for all transitions is crude, and those within an ion's own shell, which colour many such crystals, are missing. Local fields would lower the index and the absorption most for light polarised perpendicular to its chains.", "The onsets share the error of HSE06's gap. In our one test on a magnet of a 4d or 5d metal HSE06's gap was about 2 eV wider than the measured one, and in 44 magnetic insulators of 3d metals it missed by 0.7 eV on average.", "The remaining notes are on the crystal's structure and ground state.", "Without a U, the gap in r²SCAN+rVV10 of a compound with moments on an open d shell can be several times too narrow.", "r²SCAN+rVV10 can choose the wrong magnetic order, or give one to a crystal that really has none."], "caution": "The crystal's structure or ground state is in some doubt; see the notes after the results.", "structure": {"cell": {"a": 13.258, "b": 7.924, "c": 6.256, "beta": 89.26}, "sites": [["Al", "4i", 0.1779, 0, 0.617], ["Rh", "2a", 0, 0, 0], ["Br", "4i", 0.1769, 0, 0.2501], ["Br", "4i", 0.3398, 0, 0.7262], ["Br", "8j", 0.0808, 0.2212, 0.7658]], "relaxed_in": "r²SCAN+rVV10", "starting_structure": "a calculated one from the Alexandria database"}, "values": {"refractive_index_at_long_wavelengths": 1.91, "electronic_permittivity": 3.66, "refractive_index_at_589_nm": 1.98, "refractive_index_at_589_nm_by_polarisation": {"along b": 1.93, "at 37° from a": 1.95, "at 38° from c": 2.04}, "birefringence_at_long_wavelengths": 0.1, "birefringence_at_589_nm": 0.117, "abbe_number": null, "onset_of_direct_absorption_at_1_per_μm_eV": 2.83, "onset_above_band_gap_eV": 0.44, "onset_of_direct_absorption_at_10_per_μm_eV": 4.11, "direct_absorption_at_589_nm_per_μm": 0, "efficiency_of_an_ideal_solar_cell_0.5_μm_thick_by_direct_absorption_percent": 4.1}, "ground_state": {"method": "r²SCAN+rVV10", "program": "dft", "energy_above_hull_meV_per_atom": 61, "magnetic_order": "antiferromagnetic", "kind_of_order_is_decided_in_this_method": false}, "notes_on_the_results": {"notes": ["Every transition is moved up by 1.16 eV, which makes the least direct gap 2.39 eV, as in HSE06. That is also its band gap.", "The transition across r²SCAN+rVV10's least direct gap is forbidden or nearly so: its Kane energy 2|p|²/m is under 0.01 eV. No transition at that point up to 3.0 eV higher has a mean Kane energy of 1 eV.", "Direct absorption that is under 1 per μm, but can still matter in a thick piece, begins at the least direct gap of 2.39 eV.", "The polarisations' onsets lie close together: their spread, from where one reaches 1 per μm to where all do, is 0.04 eV.", "Up to 9 eV, the mean ε₂, smoothed by 0.1 eV, has peaks of 0.32 at 2.9 eV, 2.3 at 4.5 eV and 1.8 at 5.3 eV.", "The mean index rises by 0.0567 from 656 to 486 nm, for an Abbe number of 17.2, which doesn't count, since the crystal absorbs at or near those wavelengths.", "Sunlight (AM1.5G) offers 7.7 mA/cm² above the band gap of 2.39 eV, of which a film 500 nm thick on a mirror, with no reflection at its front, absorbs 2.2. With only the radiative loss of a perfect absorber with that gap, a film's efficiency would be 4.1%.", "The remaining notes are on the crystal's structure and ground state.", "The crystal's relaxation moved far from the starting structure.", "The magnetic order is undecided, since the lowest states are too close to rank with confidence.", "The gap depends on the order: in r²SCAN+rVV10 and on the same k-points, another state, with a net moment of 1.0 μB per formula unit, has a gap that is 0.08 eV narrower.", "The ground state leaves out spin–orbit coupling, which is strong on Rh, and can change or remove the moments, and with them the order and any gap."]}, "run_times": {"this_property": ["HSE06 single point with band energies (22 atoms, 16 k-points, bands at 4 k-points, spin-polarised): 38 s on 32 vCPUs (Intel Xeon).", "r²SCAN+rVV10 single point with independent-particle optics (22 atoms, 72 k-points, 204 bands, k·p interpolation between the k-points, spin-polarised): 2.5 min on 16 vCPUs (Intel Xeon).", "r²SCAN+rVV10 single point with independent-particle optics (22 atoms, 72 k-points, 1 k-point for the optics, 45 empty bands, spin-polarised): 99 s on 16 vCPUs (Intel Xeon).", "Together these used 86 vCPU-minutes."]}}